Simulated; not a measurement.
{"formula": "LaPuH5", "space_group": "Cc", "property": "magnetic ground state among collinear orders", "method": {"name": "r²SCAN", "program": "dft", "known_error": "On compounds of Ce, Yb and the actinides in our tests, it told rightly whether a magnet has a net moment or is an antiferromagnet in 29 of 41, and gave moments to 30 of 43 that have no magnetic order."}, "notes": ["The moments are spins alone, and a site's is that within a sphere whose radius is about 0.4 of its atom's shortest bond.", "The values with spin–orbit coupling rest on a further run, with no atom moved and the spins started along c. All the others leave it out. A small change in an actinide's spin doesn't show that the coupling matters little.", "A partly filled 5f shell has several states in r²SCAN, and a calculation can end in one that is up to 0.1 eV per atom above the lowest, with another gap and another ranking of the magnetic orders. An order of the 5f electrons can distort a crystal far more here than it really does: in our tests it strained a cubic one by 3.5%.", "The moments on plutonium are the spins alone, without the orbital moment, which opposes the spin and is usually as large or larger. The real moments on plutonium, and their order, may be quite different, or they may vanish. With five 5f electrons plutonium's real moment is about 1 μB at most, and with six it is zero, so a larger spin here doesn't mean a larger real moment.", "The fillings of the 5f orbitals in these states weren't compared, so some of the difference between them may not be a coupling of the spins.", "r²SCAN puts the filled 5f levels of plutonium too high and the empty ones too low, so the real gap may be much wider than r²SCAN's.", "The ground state's two gaps alone don't show whether spin–orbit coupling has inverted the bands."], "caution": "Some of these results are doubtful; see the notes after them.", "values": {"magnetic_order": "antiferromagnetic", "kind_of_order_is_decided_in_this_method": true, "net_moment_μB_per_formula_unit": 0.0, "site_moments_μB": {"Pu": [4.44, -4.44]}, "with_spin_orbit": {"sizes_of_spin_moments_μB": {"Pu": 4.24}}, "without_it_on_the_same_k_points": {"sizes_of_spin_moments_μB": {"Pu": 4.44}}, "list_of_orders": [{"order": "the ground state's order (spins opposed in half of the Pu–Pu pairs at 3.88 Å and all of the other Pu–Pu pairs at 5.50 Å)", "energy_meV_per_magnetic_atom": -35}, {"order": "spins opposed in 3/4 of the Pu–Pu pairs at 3.88 Å and half of the other Pu–Pu pairs at 5.50 Å", "energy_meV_per_magnetic_atom": -18.6}, {"order": "spins opposed in 1/4 of the Pu–Pu pairs at 3.88 Å and half of the other Pu–Pu pairs at 5.50 Å", "energy_meV_per_magnetic_atom": -13.1}, {"order": "parallel spins", "energy_meV_per_magnetic_atom": 0}, {"order": "spins opposed in all of the Pu–Pu pairs at 3.88 Å and none of the other Pu–Pu pairs at 5.50 Å", "energy_meV_per_magnetic_atom": 13.4}]}, "structure": {"cell": {"a": 7.787, "b": 7.796, "c": 6.67, "beta": 125.46}, "sites": [["La", "4a", 0, 0.1234, 0], ["Pu", "4a", 0.0245, 0.3835, 0.5295], ["H", "4a", 0.1184, 0.3633, 0.264], ["H", "4a", 0.1523, 0.1259, 0.7633], ["H", "4a", 0.2459, 0.3965, 0.0123], ["H", "4a", 0.3765, 0.1122, 0.2595], ["H", "4a", 0.3889, 0.3529, 0.767]], "relaxed_in": "r²SCAN", "starting_structure": "a calculated one, made by putting other elements into a structure from the Materials Project or the Crystallography Open Database and relaxing it with the learned potential PET-OMat"}, "ground_state": {"method": "r²SCAN", "program": "dft", "energy_above_hull_meV_per_atom": 7}, "notes_on_the_results": {"notes": ["By their coarse meshes of k-points, the list's energies can be several meV off.", "The crystal's relaxation began in space group I4_1md with 14 atoms in the primitive cell, and didn't keep that symmetry.", "Spins are parallel out to 3.80 Å, and opposed in all of the Pu–Pu pairs at 3.94 Å and in all at 5.51 Å. The spins form alternating (100) layers, 3.2 Å apart. In the usual tetragonal axes of the undistorted crystal, they are (112) layers.", "This is the lowest state found from six collinear starts. The list's distances and energies, per Pu, are from rougher runs with fewer k-points, on the structure relaxed from parallel spins. With the two compared states relaxed and with the full k-points, this state lies 50 meV per Pu below parallel spins. The list leaves out further states, from +5.1 up."]}}